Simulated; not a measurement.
{"formula": "LaCO", "space_group": "C2/m", "property": "point defect", "of": {"defect": "O vacancy"}, "method": {"name": "r²SCAN supercell at one k-point, searched from several starting structures in PBEsol, corrected for its size, and set against HSE06's band edges", "program": "VASP 6.6.1, with our DFT code for the band edges and the permittivity, and pydefect 0.10.1 for the correction", "known_error": "Seven anion vacancies' levels were 0.6 eV from measured ones on average; formation energies were 0.5 eV off for Schottky and Frenkel pairs, nearly all in halides, and a like calculation of neutral oxygen vacancies was 0.8 eV off."}, "notes": ["Charges from +2 to −2 were calculated, in a supercell of 48 atoms whose images lie 9.7 Å apart. There, at one mean-value k-point, away from Γ, VASP relaxed eleven defect structures with PBEsol, and then, with r²SCAN, the best at each charge that the defect held. A relaxation stops, often at its first step in the second functional, once it is predicted to gain under 4 meV more in the first or 8 meV in the second, and that gain is counted. One that runs out of steps may have up to 50 meV left. The size correction (after Kumagai and Oba) uses a static permittivity of 12.9 to 15.1 by axis.", "The remaining notes are on the crystal's structure and ground state.", "The gap in r²SCAN is typically 20 to 30% too narrow, by our tests."], "caution": "Some of these results are doubtful; see the notes after them.", "values": {"host_band_gap_eV": 4.42, "stable_charges": [2, 1, 0], "further_charges_may_be_stable": true, "transition_levels": [{"charges": "+2/+1", "above_valence_band_eV": 2.98, "below_conduction_band_eV": 1.44}, {"charges": "+1/0", "above_valence_band_eV": null, "below_conduction_band_eV": null}], "formation_energy_with_fermi_level_at_valence_band_top_eV": {"+2": -5.89, "+1": -2.9, "0": null}, "formation_energy_with_fermi_level_in_mid_gap_eV": -1.47, "growth_for_these_energies": {"favours_the_defect": "most", "chemical_potentials_from_elements_at_0_K_eV": {"O": -5.59}, "in_equilibrium_with": ["the phases into which the crystal would decompose, in its place", "solid LaC₄ from our own calculations", "solid LaC₂ from the Materials Project", "solid La₂O₃ from the Materials Project"]}, "unpaired_electrons": {"+2": 0, "+1": 1, "0": 0}, "capture_of_a_carrier": {"charge_before": 1, "captures": "hole", "zero_phonon_line_eV": 2.99, "relaxation_energy_eV": 0.81, "mean_phonon_energy_meV": 37, "huang_rhys_factor": 21.7, "classical_barrier_to_nonradiative_capture_eV": 1.47, "emission_peak_if_radiative_eV": 2.18, "emission_width_at_300_K_eV": 0.52}}, "structure": {"cell": {"a": 7.087, "b": 4.003, "c": 7.351, "beta": 95.47}, "sites": [["La", "4i", 0.184, 0, 0.2077], ["C", "4i", 0.4594, 0, 0.5718], ["O", "4i", 0.1524, 0, 0.8794]], "relaxed_in": "r²SCAN", "starting_structure": "a calculated one from the Materials Project"}, "ground_state": {"method": "r²SCAN", "program": "our DFT code", "energy_above_hull_meV_per_atom": 34, "magnetic_order": "none"}, "notes_on_the_results": {"notes": ["Aligned by the mean electrostatic potential, HSE06's valence-band top lies 0.63 eV below r²SCAN's, and its conduction-band bottom 0.38 eV above r²SCAN's, whose gap is 3.41 eV with the supercell's settings. Unless it is said below, a deep level stays put while those edges move, so its depth changes by that edge's shift.", "At a charge of 0 the electron has a wide orbital made of the band's own states, so that electron's energy is counted from the conduction-band bottom, and moves with it from r²SCAN to HSE06. It isn't clear whether one of its orbitals shifts with a band edge from r²SCAN to HSE06, which leaves its donor level (between 0.00 and 0.77 eV below the conduction-band bottom) unsettled.", "At a charge of 0, its 4 nearest La (at first 2.40 to 2.43 Å away) move about 0.15 Å outwards, and its nearest O (at first 2.92 Å away) moves about 0.05 Å inwards. At a charge of +1, with one unpaired electron and 73% of the atoms' spin on four La, its 4 nearest La (at first 2.40 to 2.43 Å away) move about 0.15 Å outwards, and its nearest O (at first 2.92 Å away) moves about 0.1 Å inwards. At a charge of +2, its 4 nearest La (at first 2.40 to 2.43 Å away) move about 0.25 Å outwards, and its nearest O (at first 2.92 Å away) moves about 0.15 Å inwards.", "These energies put the crystal 34 meV per atom above its competing phases of other formulas, so it is taken as level with them, which narrows the chemical potentials' range or fixes them.", "At a charge of +1 the defect can capture a hole from the valence-band top, which frees 2.99 eV. The atoms then move, by 2.8 amu^½ Å in mass-weighted distance, and give 0.81 eV to phonons, so the emission peaks at 2.18 eV. Of that relaxation, 0.34 eV is the correction for the cell's size, mostly for the ions' polarisation beyond it. The motion and its forces are only those within the cell. By the forces that set off that motion, the phonons' mean energy is 37 meV, and so the Huang–Rhys factor is 22. That makes the band 0.41 eV wide at half its height in the cold, and 0.52 eV at 300 K. The two states' parabolas cross 1.5 eV up, which is the classical barrier to capture without light. Any error in HSE06's gap passes into these energies. Stiff modes rule the phonons' mean energy, so the Huang–Rhys factor is a lower bound. The hole is taken from its band's edge, though by this method it first traps itself in this crystal, by 0.32 eV, which would lower the zero-phonon line by as much. In our tests in GaN, this method's emission peaks were 0.15 to 0.9 eV too low.", "Much of the conduction-band bottom lies on La, whose 4f levels r²SCAN misplaces, so the defect's levels are less sure than usual.", "These numbers aren't settled, and are only for information. With the Fermi level at the valence-band top, the formation energy came out at 1.52 eV at a charge of 0. Counted from the valence-band top, the runs put the level (+1/0) at 4.42 eV.", "O₂ is taken as no richer than at 1000 K and 1 bar, and all else is at 0 K. With the Fermi level less than 2.94 eV above the valence-band top its energy is below zero, so it would form until it had pushed the Fermi level back.", "HSE06 often makes so wide a gap too narrow, by a few tenths of an eV or, in the widest, by over 2 eV, so levels may lie further from one edge or both than is given, and one just inside the true gap may be missed. The edges' error also passes into the formation energies of charged states, and of those with a shallow or localised carrier."]}, "run_times": {"this_property": ["Our DFT code, r²SCAN single point (6 atoms, 96 k-points): 7 s on 4 vCPUs (AMD EPYC).", "Our DFT code, HSE06 single point with band energies (6 atoms, 50 k-points, bands at 3 k-points): 30 s on 16 vCPUs (AMD EPYC).", "Our DFT code, r²SCAN single point with band energies (6 atoms, 192 k-points, bands at 4 k-points): 9 s on 4 vCPUs (AMD EPYC).", "Our DFT code, r²SCAN DFPT Γ-point phonons, permittivity and Born charges with their ground state (6 atoms, 96 k-points, further k-points of its own for the field's response): 13 s on 16 vCPUs (AMD EPYC).", "pydefect, finite-size charge corrections, 13 runs: 2 to 3 s each on 4 vCPUs, summing to 30 s.", "Its runs, timed or not, include those on the perfect crystal, and any on an element, but not those behind its hull of competing phases."]}}